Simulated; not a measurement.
{"formula": "KTlHgSnTe4", "space_group": "I222", "property": "refractive index and optical absorption", "method": {"name": "r²SCAN+rVV10 by independent particles, moved to HSE06's gap, without excitons, local fields, phonons or spin–orbit coupling", "program": "dft", "known_error": "In our tests on 54 crystals with direct gaps over 1.2 eV, it missed the refractive index measured below the gap by 3% on average, while Abbe numbers were about a quarter too high, and absorption near the edge was often only half the measured."}, "notes": ["If p, d or f levels of Tl, Hg and Te form a band edge, spin–orbit coupling mixes them, which can brighten a weak or forbidden transition, though not one that parity forbids, and can shrink the spread between polarisations.", "The onsets share the error of HSE06's gap. In our tests on 56 compounds of Tl, Pb or Bi, HSE06 without spin–orbit coupling missed the measured gap by 0.5 eV on average, and was usually too wide.", "Coordinates of k are in the reciprocal axes of the conventional cell.", "The remaining notes are on the crystal's structure and ground state.", "Without spin–orbit coupling, a narrow gap in r²SCAN+rVV10 of a compound of Sb, Te, Hg or Tl can be too wide as well as too narrow.", "With spin–orbit coupling a gap in r²SCAN+rVV10 is usually too narrow, so it needn't be nearer the real one than the gap without."], "caution": "Some of these results are doubtful; see the notes after them.", "structure": {"cell": {"a": 7.276, "b": 8.448, "c": 8.558}, "sites": [["K", "2a", 0, 0, 0], ["Tl", "2b", 0.5, 0, 0], ["Hg", "2d", 0, 0.5, 0], ["Sn", "2c", 0, 0, 0.5], ["Te", "8k", 0.2391, 0.1814, 0.6803]], "relaxed_in": "r²SCAN+rVV10", "starting_structure": "a calculated one from the Open Quantum Materials Database"}, "values": {"refractive_index_at_long_wavelengths": 3.27, "electronic_permittivity": 10.7, "refractive_index_at_589_nm": 3.94, "refractive_index_at_589_nm_by_polarisation": {"along a": 4.76, "along b": 3.23, "along c": 3.7}, "birefringence_at_long_wavelengths": 0.38, "birefringence_at_589_nm": 1.534, "abbe_number": null, "onset_of_direct_absorption_at_1_per_μm_eV": 1.48, "onset_above_band_gap_eV": 0.13, "onset_of_direct_absorption_at_10_per_μm_eV": 1.86, "direct_absorption_at_589_nm_per_μm": 20, "efficiency_of_an_ideal_solar_cell_0.5_μm_thick_by_direct_absorption_percent": 28.4}, "ground_state": {"method": "r²SCAN+rVV10", "program": "dft", "energy_above_hull_meV_per_atom": 0, "magnetic_order": "none"}, "notes_on_the_results": {"notes": ["Every transition is moved up by 0.37 eV, which makes the least direct gap 1.45 eV, as in HSE06. The band gap in HSE06 is 1.36 eV, and without phonons nothing is absorbed between the two.", "The transition across r²SCAN+rVV10's least direct gap, at a point near k = (0.26, 0.5, 0.5), is weak: its Kane energy 2|p|²/m is 1.00 eV, as a mean over polarisations (0.00 along a, 1.8 along b and 1.2 along c). The first transition at that point whose mean Kane energy is 1 eV or more lies 0.84 eV higher.", "Some polarisation reaches 1 per μm at 1.46 eV, and at 1.70 eV all of them do, a spread of 0.24 eV. By axis, it is first reached at 1.70 eV along a, 1.46 eV along b and 1.48 eV along c.", "Up to 8 eV, the mean ε₂, smoothed by 0.1 eV, has peaks of 13 at 2.7 eV and 14 at 3.9 eV.", "Light of 589 nm lies above the direct gap, so the index there is the real part of a complex one, which we haven't tested and which can change fast with the wavelength. The mean index doesn't rise from 656 nm to 486, where it is 4.31 and 3.91, so it has no Abbe number.", "Sunlight (AM1.5G) offers 34.5 mA/cm² above the band gap of 1.36 eV, of which a film 500 nm thick on a mirror, with no reflection at its front, absorbs 29.2 by direct transitions. With only the radiative loss of a perfect absorber with that gap, a film's efficiency would be 28.4%.", "Spin–orbit coupling, which is left out, narrows the least direct gap by 0.26 eV, and may move the onsets by as much."]}, "run_times": {"this_property": ["HSE06 single point with band energies (8 atoms, 4×4×4 k-mesh, bands at 6 k-points): 52 s on 16 vCPUs (Intel Xeon).", "r²SCAN+rVV10 single point with independent-particle optics (8 atoms, 4×4×4 k-mesh, 106 bands, k·p interpolation between the k-points): 26 s on 4 vCPUs (AMD EPYC).", "r²SCAN+rVV10 single point with independent-particle optics (8 atoms, 4×4×4 k-mesh, 1 k-point for the optics, 14 empty bands): 17 s on 4 vCPUs (AMD EPYC).", "Together these used 17 vCPU-minutes."]}}